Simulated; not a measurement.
{"formula": "K2Mg(CO3)2", "space_group": "R-3m", "property": "a first look at the mean thermal expansion and, from orthorhombic up, each axis's", "method": {"name": "quasi-harmonic phonons in a learned potential, starting from the crystal as relaxed in r²SCAN", "program": "the learned potential PET-OMAD", "settings": {"potential": "PET-OMAD"}, "run_in": "PET-OMAD", "by_quantity": ["bulk modulus: PET-OMAD, Reuss's bound at 300 K, on a structure that the potential relaxed and DFT didn't", "Grüneisen parameter: PET-OMAD, quasi-harmonic to first order, on a structure that the potential relaxed and DFT didn't, at 300 K", "heat capacity: PET-OMAD, quasi-harmonic to first order, at constant pressure, on a structure that the potential relaxed and DFT didn't, at 300 K", "linear thermal expansion: PET-OMAD, quasi-harmonic to first order, on a structure that the potential relaxed and DFT didn't, at 300 K; a mean over directions"], "in_general": "The potential, not DFT, relaxes the crystal, whose phonons are calculated with it pulled and pushed. Grüneisen's relation gives the expansion, at the volume of 0 K. A potential's phonons can change erratically with strain. Which axis expands most is often wrong. The potential gives the forces and stresses. Our own scripts relax the crystal and take its compliance and force constants by finite differences, phonopy interpolates those, and the scripts sum over the modes.", "caveats": ["In our test PET-OMAD ranked the axes rightly for only 11 of 22 crystals. It leaves out electrons, spins, defects, melting and other changes of phase, and any anharmonicity beyond the modes' shift with strain.", "This first-order formula was chosen here over the full quasi-harmonic one because it matched measured expansions better, and this crystal may have been among those compared."]}, "caution": "Some of these results are doubtful; see the notes after them.", "values": {"mean_linear_thermal_expansion_at_300_K_by_a_learned_potential_in_10⁻⁶/K": 27.9, "mean_linear_thermal_expansion_from_300_to_1000_K_by_a_learned_potential_in_10⁻⁶/K": null, "mean_Grüneisen_parameter_at_300_K_by_a_learned_potential": 1.62, "thermal_pressure_coefficient_at_300_K_by_a_learned_potential_in_MPa/K": 3.74, "Reuss_bulk_modulus_at_300_K_by_a_learned_potential_in_GPa": "39.1 (and 48.6 at 0 K without vibrations)", "heat_capacity_at_constant_pressure_at_300_K_by_a_learned_potential_in_J/(K·mol_of_atoms)": 17.6, "thermal_expansion_along_a_at_300_K_by_a_learned_potential_in_10⁻⁶/K": 11.1, "thermal_expansion_along_b_at_300_K_by_a_learned_potential_in_10⁻⁶/K": 11.1, "thermal_expansion_along_c_at_300_K_by_a_learned_potential_in_10⁻⁶/K": 61.6}, "structure": {"cell": {"a": 5.154, "c": 17.184}, "sites": [["K", "6c", 0, 0, 0.2103], ["Mg", "3a", 0, 0, 0], ["C", "6c", 0, 0, 0.404], ["O", "18h", 0.1443, 0.8557, 0.5947]], "relaxed_in": "r²SCAN", "starting_structure": "a calculated one from the Materials Project"}, "notes_on_the_results": {"notes": ["Thermal expansion, quasi-harmonic to first order, in the learned potential PET-OMAD, which learned PBEsol. The potential itself relaxed the crystal, to 12.01 Å³ per atom, and every value here is for that structure, which DFT didn't relax. The phonons are on a dense mesh, with the crystal pulled and pushed a little. The axes are those of its cell in R-3m, with a = 5.15 and c = 17.25 Å. The values along them are very unsure: the length of our pulls alone can part two equivalent directions by 10 × 10⁻⁶/K, as it did when hcp Zr was treated as orthorhombic. In our test PET-OMAD ranked the axes rightly for only 11 of 22 crystals. It leaves out electrons, spins, defects, melting and other changes of phase, and any anharmonicity beyond the modes' shift with strain.", "At 300 K the mean linear coefficient is 27.9 × 10⁻⁶/K: 11.1 across c and 61.6 along c. The mean coefficient is 18.7 at 100 K and 25.8 at 200 K. By 400 K its length along an axis has changed by over 1.7%, beyond which this first-order theory isn't trusted. At face value, and if the crystal stays solid, it gives an average of 29.7 from 300 to 1000 K, which isn't counted as a result. The modes and the stiffness are kept as at 0 K, so a real crystal's coefficient usually rises further when hot.", "At 300 K the coefficient is the mean Grüneisen parameter, 1.62, times the heat capacity, 2.31 J/(K cm³), over three times the bulk modulus, 44.7 GPa by Reuss's bound, all at the volume that zero-point motion gives at 0 K. The first two multiply to the thermal pressure coefficient, by which the pressure rises at fixed volume: 3.74 MPa/K.", "The lowest third of the modes, at 131 cm⁻¹ on average and with 46% of their kinetic energy on K, have a Grüneisen parameter of 2.34, and add 19.1 × 10⁻⁶/K to the mean coefficient. For the middle third (291 cm⁻¹, 61% on O) those are 1.18 and 8.5, and for the highest (1045 cm⁻¹, 57% on O) 0.16 and 0.3.", "If the cell were held, the thermal pressure would grow by 3.81 across c and 3.71 along c, in MPa/K. The compliances that turn that into strain, at the volume of 0 K, are S₁₁ + S₁₂ = 5.49, S₁₃ = −2.66 and S₃₃ = 22.1 per TPa.", "Zero-point motion changes the static crystal's volume by +1.40%, and warming to 300 K by a further +1.77%. That takes the bulk modulus from the static crystal's 48.6 GPa to 39.1. The heat capacity at 300 K is 16.9 J/(K·mol of atoms) at constant volume, and 17.6 at constant pressure."], "on_the_method": {"caveats": ["The phonons are on a dense mesh, with the crystal pulled and pushed a little. The axes are those of its cell in R-3m, with a = 5.15 and c = 17.25 Å. The values along them are very unsure: the length of our pulls alone can part two equivalent directions by 10 × 10⁻⁶/K, as it did when hcp Zr was treated as orthorhombic."]}}, "run_times": {"this_calculation": ["The learned potential PET-OMAD, relaxation (11 atoms): 13 s on 4 vCPUs (AMD EPYC).", "The learned potential PET-OMAD, relaxation, and quasi-harmonic phonons in supercells (11-atom unit cell): 94 s on 4 vCPUs (AMD EPYC).", "Together these used 7.1 vCPU-minutes."]}}